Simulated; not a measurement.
{"formula": "C3H16F7N", "space_group": "P6_3", "property": "effective masses", "method": {"name": "r²SCAN+rVV10 without spin–orbit coupling or phonons, as the bare bands' conductivity masses, averaged over each edge's carriers at 300 K", "program": "The DFT code and BoltzTraP2 26.3.1"}, "notes": ["A carrier's mass is the harmonic mean over directions.", "The distance to the next band is the least at one k-point, among the states within 0.1 eV of the edge.", "Values are capped at 50 mₑ. A heavier mass is only rough, and the interpolation's noise can make it far too light.", "Coordinates of k are in the reciprocal axes of the conventional cell.", "The remaining notes are on the crystal's structure and ground state.", "In a crystal of molecules, the gap in r²SCAN+rVV10 was typically 35 to 45% narrower than by G₀W₀ in our tests."], "caution": "Some of these results are doubtful; see the notes after them.", "structure": {"cell": {"a": 9.689, "c": 5.627}, "sites": [["C", "6c", 0.1717, 0.5432, 0], ["H", "2b", "1/3", "2/3", 0.7379], ["H", "6c", 0.0101, 0.1378, 0.4197], ["H", "6c", 0.0853, 0.5696, 0.9214], ["H", "6c", 0.1508, 0.4272, 0.9426], ["H", "6c", 0.1684, 0.5486, 0.1927], ["H", "6c", 0.1903, 0.815, 0.5045], ["N", "2b", "1/3", "2/3", 0.92], ["F", "2a", 0, 0, 0.3419], ["F", "6c", 0.0164, 0.2386, 0.476], ["F", "6c", 0.1753, 0.7102, 0.5251]], "relaxed_in": "r²SCAN+rVV10", "starting_structure": "a calculated one from the Materials Project"}, "values": {"electron_mass_mₑ": 0.8, "electron_masses_by_direction_mₑ": {"in the ab plane": 0.77, "along c": 0.87}, "electron_density_of_states_mass_mₑ": 0.79, "effective_density_of_conduction_states_at_300_K_per_cm3": 1.8e+19, "conduction_bottom_at": "Γ", "distance_to_the_next_conduction_band_eV": 1.32, "hole_mass_mₑ": 8.9, "hole_masses_by_direction_mₑ": {"in the ab plane": "over 50", "along c": 3.2}, "hole_density_of_states_mass_mₑ": 13, "effective_density_of_valence_states_at_300_K_per_cm3": 1.2e+21, "valence_top_at": "near k = (0.21, 0.11, 0)", "distance_to_the_next_valence_band_eV": 0.0}, "ground_state": {"method": "r²SCAN+rVV10", "program": "dft", "energy_above_hull_meV_per_atom": 53, "magnetic_order": "none"}, "notes_on_the_results": {"notes": ["The valence band comes within 0.02 eV of its top at Γ too.", "Holes, whose edge lies at a point near k = (0.21, 0.11, 0): 83 mₑ in the ab plane and 3.21 along c, with a harmonic mean of 8.93. Their band comes within 0.02 eV of that edge at Γ, where the gap counts as direct. Their density-of-states mass, with all bands and valleys, is 13.0 mₑ. At the edge's own wavevector, the next band lies 0.05 eV lower. Among the states within 0.1 eV of the edge, that vertical distance falls to zero.", "The remaining notes are on the crystal's structure and ground state.", "The crystal's relaxation moved far from the starting structure."], "on_the_method": {"known_error": "We have no test on crystals of molecules or on bands as narrow as its holes', whose masses depend strongly on the functional, and whose real carriers often hop as small polarons."}}, "run_times": {"this_property": ["r²SCAN+rVV10 single point with band energies, 6 runs (54 atoms, 36 k-points): from 9 s (bands at 1 k-point) to 84 s (bands at 320 k-points) on 16 vCPUs (AMD EPYC), summing to 3.4 min.", "BoltzTraP2, band interpolation and Boltzmann transport (54 atoms, 11 bands, 114 irreducible k-points): 5 s on 4 vCPUs (AMD EPYC).", "Together these used 55 vCPU-minutes."]}}